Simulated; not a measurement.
{"formula": "Y2GeSi", "space_group": "Pmc2_1", "property": "electric field gradients and quadrupole couplings", "method": {"name": "r²SCAN", "program": "dft", "known_error": "In our tests on 74 crystals, 83 quadrupole couplings of various elements lay typically 10% from the measured ones, and within 25% four times in five, though small ones can be far off."}, "notes": ["The gradients are for atoms at rest. Vzz is the tensor's principal value of largest size. A coupling is the size of eQVzz/h, for the isotope's tabulated quadrupole moment Q (Stone, IAEA, INDC(NDS)-0833, 2021). A site's number counts its element's sites in the structure's order."], "caution": "Some of these results are doubtful; see the notes after them.", "values": {"sites": {"Y1": {"Vzz_1e21_V_per_m2": -2.43, "asymmetry": 0.73}, "Y2": {"Vzz_1e21_V_per_m2": -1.43, "asymmetry": 0.76}, "Ge": {"Vzz_1e21_V_per_m2": -8.54, "asymmetry": 0.32, "Vzz_axis": "at 89° to its shortest bond (to Si)", "isotope": "73Ge", "quadrupole_coupling_size_MHz": 40.5, "highest_NQR_line_MHz": 6.69}, "Si": {"Vzz_1e21_V_per_m2": -3.47, "asymmetry": 0.37}}}, "structure": {"cell": {"a": 3.886, "b": 5.743, "c": 7.954}, "sites": [["Y", "2a", 0, 0.1313, 0], ["Y", "2b", 0.5, 0.3642, 0.3595], ["Ge", "2a", 0, 0.3848, 0.641], ["Si", "2b", 0.5, 0.1149, 0.7201]], "relaxed_in": "r²SCAN", "starting_structure": "a guess, made by putting other elements into another crystal's structure, and relaxing or resizing it with learned potentials"}, "ground_state": {"method": "r²SCAN", "program": "dft", "energy_above_hull_meV_per_atom": 7, "magnetic_order": "none"}, "notes_on_the_results": {"notes": ["By Löwdin's projections, Ge's p orbital along the axis of Vzz holds 1.17 electrons, and the two across it 0.97 each on average. These counts move charge from anions to cations, so they compare only between sites with like neighbours, and to about 0.03 electron. In our tests an imbalance of under 0.2 electron followed the gradient poorly.", "At Y1, Y2 and Si, a coarser mesh of k-points may change the gradient by up to a quarter, or by 0.04 × 10²¹ V/m² where it is small."]}, "run_times": {"this_property": ["r²SCAN single point with electric field gradients, 2 runs (8 atoms): 13 s (2,288 k-points) and 23 s (1,056 k-points) on 16 vCPUs.", "r²SCAN single point (8 atoms, 490 k-points): 51 s on 4 vCPUs (Intel Xeon).", "Together these used 13 vCPU-minutes."]}}